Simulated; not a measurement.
{"formula": "RbCoBr2F", "space_group": "P2_1/m", "property": "band gap", "method": {"name": "HSE06, without phonons or spin–orbit coupling", "program": "dft", "known_error": "In our tests on 44 magnetic insulators of 3d metals, HSE06 missed the measured gap, mostly an edge of absorption, by 0.7 eV on average, and was usually too wide."}, "notes": ["Whether the gap is direct is judged in the zone of the magnetic cell, which is twice as large as the crystal's primitive cell and folds its bands.", "Excitations within a partly filled d shell can absorb light far below this gap.", "The remaining notes are on the crystal's structure and ground state.", "r²SCAN+U+rVV10 can choose the wrong magnetic order, or give one to a crystal that really has none."], "values": {"band_gap_eV": 4.1, "gap_type": "indirect", "least_direct_gap_eV": 4.22, "sizes_of_the_largest_moments_within_atomic_spheres_μB": {"Co": 2.5}}, "structure": {"cell": {"a": 7.676, "b": 3.997, "c": 8.379, "beta": 106.87}, "sites": [["Rb", "2e", 0.1315, 0.25, 0.3289], ["Co", "2e", 0.3534, 0.25, 0.8127], ["Br", "2e", 0.5912, 0.25, 0.3613], ["Br", "2e", 0.701, 0.25, -0.0172], ["F", "2e", 0.1006, 0.25, 0.6907]], "relaxed_in": "r²SCAN+U+rVV10 (U = 2.3 eV on Co)", "starting_structure": "a calculated one from the Alexandria database"}, "ground_state": {"method": "r²SCAN+U+rVV10", "program": "dft", "energy_above_hull_meV_per_atom": 67, "band_gap_eV": 3.11, "magnetic_order": "antiferromagnetic"}, "run_times": {"this_property": ["HSE06 single point with band energies (20 atoms, 12 k-points, bands at 6 k-points, spin-polarised): 2.8 min on 16 vCPUs (Intel Xeon)."]}}